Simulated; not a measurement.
{"formula": "Ga3AlO6", "space_group": "R-3", "property": "point defect", "of": {"defect": "Mg on Al's site"}, "method": {"name": "r²SCAN supercell at one k-point, searched from several starting structures in PBEsol, corrected for its size, and set against HSE06's band edges, with the energies of the states that are stable or nearly so from a larger supercell of 220 atoms", "program": "VASP 6.6.1, with our DFT code for the band edges and the permittivity, and pydefect 0.10.1 for the correction", "known_error": "Twenty-four acceptors' levels were 0.26 eV from measured ones on average, and mostly too deep, and localised holes were up to 0.8 eV too deep; formation energies were 0.5 eV off for Schottky and Frenkel pairs, nearly all in halides, and a like calculation of neutral oxygen vacancies was 0.8 eV off; those tests had no larger supercell, with which 21 acceptors' error fell from 0.22 to 0.16 eV."}, "notes": ["Charges from +1 to −1 were calculated, in a supercell of 80 atoms whose images lie 9.9 Å apart. There, at one mean-value k-point, away from Γ, VASP relaxed 16 defect structures with PBEsol, and then, with r²SCAN, the best at each charge that the defect held. A relaxation stops, often at its first step in the second functional, once it is predicted to gain under 4 meV more in the first or 8 meV in the second, and that gain is counted. One that runs out of steps may have up to 50 meV left. The size correction (after Kumagai and Oba) uses a static permittivity of 11.5 to 16.3 by axis.", "This Mg has no valence electron left to give once the defect's charge is −1, so at +1 the further holes are on the host's atoms. Only the nearest neighbours are listed, so longer bonds may be left out. HSE06 often makes so wide a gap too narrow, by a few tenths of an eV or, in the widest, by over 2 eV, so levels may lie further from one edge or both than is given, and one just inside the true gap may be missed. The edges' error also passes into the formation energies of charged states, and of those with a shallow or localised carrier.", "The remaining notes are on the crystal's structure and ground state.", "The gap in r²SCAN is typically 20 to 30% too narrow, by our tests."], "caution": "Some of these results are doubtful; see the notes after them.", "structure": {"cell": {"a": 4.929, "c": 26.675}, "sites": [["Ga", "6c", 0, 0, 0.0737], ["Ga", "6c", 0, 0, 0.1784], ["Ga", "6c", 0, 0, 0.3213], ["Al", "6c", 0, 0, 0.4258], ["O", "18f", 0.001, 0.2994, 0.3759], ["O", "18f", 0.0109, 0.6955, 0.1246]], "relaxed_in": "r²SCAN", "starting_structure": "an ordered model of a disordered alloy, made by putting other elements into a structure from the Materials Project or the Crystallography Open Database and relaxing it with the learned potential PET-OMat"}, "values": {"host_band_gap_eV": 5.28, "stable_charges": [1, 0, -1], "transition_levels": [{"charges": "+1/0", "above_valence_band_eV": null, "below_conduction_band_eV": null}, {"charges": "0/-1", "above_valence_band_eV": 1.13, "below_conduction_band_eV": 4.14, "kind": "hole localised at the defect"}], "formation_energy_with_fermi_level_at_valence_band_top_eV": {"+1": 1.99, "0": 2.22, "-1": 3.35}, "formation_energy_with_fermi_level_in_mid_gap_eV": 0.72, "growth_for_these_energies": {"favours_the_defect": "most", "chemical_potentials_from_elements_at_0_K_eV": {"Mg": -5.29, "Al": -6.62}, "in_equilibrium_with": ["the phases into which the crystal would decompose, in its place", "O₂ gas at 1000 K and 1 bar", "solid Al₂O₃ from the Materials Project", "solid Ga₂O₃ from the Materials Project", "solid MgGaAlO₄ from OQMD"]}, "unpaired_electrons": {"+1": 0, "0": 1, "-1": 0}, "capture_of_a_carrier": {"charge_before": 0, "captures": "electron", "zero_phonon_line_eV": 4.14, "relaxation_energy_eV": 1.29, "mean_phonon_energy_meV": 58, "huang_rhys_factor": 22.4, "classical_barrier_to_nonradiative_capture_eV": 1.58, "emission_peak_if_radiative_eV": 2.85, "emission_width_at_300_K_eV": 0.72}}, "ground_state": {"method": "r²SCAN", "program": "our DFT code", "energy_above_hull_meV_per_atom": 21, "magnetic_order": "none"}, "notes_on_the_results": {"notes": ["Aligned by the mean electrostatic potential, HSE06's valence-band top lies 0.82 eV below r²SCAN's, and its conduction-band bottom 0.25 eV above r²SCAN's, whose gap is 4.21 eV with the supercell's settings. Unless it is said below, a deep level stays put while those edges move, so its depth changes by that edge's shift.", "With r²SCAN, VASP also relaxed the states that are stable or nearly so in a larger supercell, of 220 atoms whose images lie 13.0 Å apart, and corrected them likewise. That changed their energies by +0.06 eV at +1, +0.01 eV at 0 with the hole trapped and −0.02 eV at −1. The results include those changes, while the structures, the relaxation that follows a capture and any other state's energy are the first cell's. Counting from the valence-band top, the first cell alone gave (+1/0) unsettled at 0.29 eV; (0/−1) at 1.16 eV.", "The level (+1/0) isn't settled, since if the localised hole comes out too deep, it comes out too near the valence band. The crossing (+1/−1) doesn't depend on that, and lies 0.68 eV above the valence-band top. At the level (0/−1) the hole is localised on a single O (one with 3 Ga and 1 Mg neighbours). Its energy is taken from the orbital that it empties, in the distorted cell with that orbital filled, since r²SCAN would spread it out, and moves with the valence-band top from r²SCAN to HSE06.", "At a charge of −1, it has 6 O at 1.97 to 2.10 Å, where Al had 6 O at 1.87 to 1.98 Å. At a charge of +1, it has 6 O at 1.88 to 2.18 Å, where Al had 6 O at 1.87 to 1.98 Å, and one O atom has moved 0.8 Å off its site, and two O have formed a bond of 1.52 Å. At a charge of 0 the defect has the localised hole. 69% of its orbital is on one O, with 7% on another O nearby. The first O's 3 bonds to Ga, of 1.88 to 2.00 Å, lengthen by between 0.04 and 0.30 Å, and its bond to Mg, of 1.97 Å, lengthens by 0.06 Å.", "These energies put the crystal 21 meV per atom above its competing phases of other formulas, which is within the functional's error, so it is taken as level with them, which narrows the chemical potentials' range or fixes them.", "At a charge of 0 the defect can capture an electron from the conduction-band bottom, which frees 4.14 eV. The atoms then move, by 2.3 amu^½ Å in mass-weighted distance, and give 1.29 eV to phonons, so the emission peaks at 2.85 eV. Of that relaxation, 0.40 eV is the correction for the cell's size, mostly for the ions' polarisation beyond it. The motion and its forces are only those within the cell. By the forces that set off that motion, the phonons' mean energy is 58 meV, and so the Huang–Rhys factor is 22. That makes the band 0.64 eV wide at half its height in the cold, and 0.72 eV at 300 K. The two states' parabolas cross 1.6 eV up, which is the classical barrier to capture without light. Any error in HSE06's gap passes into these energies. Stiff modes rule the phonons' mean energy, so the Huang–Rhys factor is a lower bound. In our tests in GaN, this method's emission peaks were 0.15 to 0.9 eV too low.", "By this method a hole also traps itself in the perfect crystal, by 0.72 eV, so no more than the rest of its depth binds it to the defect.", "These numbers aren't settled, and are only for information. Counted from the valence-band top, the runs put the level (+1/0) at 0.23 eV.", "O₂ is taken as no richer than at 1000 K and 1 bar, and all else is at 0 K. With the Fermi level less than 1.92 eV below the conduction-band bottom its energy is below zero, so it would form until it had pushed the Fermi level back."]}, "run_times": {"this_property": ["Our DFT code, r²SCAN single point (20 atoms, 50 k-points): 4 s on 4 vCPUs (AMD EPYC).", "Our DFT code, HSE06 single point with band energies (20 atoms, 32 k-points, bands at 2 k-points): 32 s on 16 vCPUs (AMD EPYC).", "Our DFT code, r²SCAN single point with band energies (20 atoms, 108 k-points, bands at 4 k-points): 10 s on 4 vCPUs (AMD EPYC).", "Our DFT code, r²SCAN DFPT Γ-point phonons, permittivity and Born charges with their ground state (20 atoms, 50 k-points, further k-points of its own for the field's response): 22 s on 16 vCPUs (AMD EPYC).", "pydefect, finite-size charge corrections, 24 runs: 2 to 4 s each on 4 vCPUs, summing to 55 s.", "Its runs, timed or not, include those on the perfect crystal, and any on an element, but not those behind its hull of competing phases."]}}